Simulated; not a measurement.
{"formula": "CaCo2PtSi2", "space_group": "Imma", "property": "relaxed structure and formation energy", "method": {"name": "r²SCAN", "program": "dft", "known_error": "On alloys and other crystals with few anions or none in our tests, it missed measured formation enthalpies by 0.05 eV per atom and volumes by 1.5% on average. Its competing phases and elements may have used any of our builds. Put on one zero, their energies agreed within 0.13 meV per atom in nine of ten, but about one magnetic run in fifty ended in another state."}, "notes": ["A learned potential took the relaxation's first steps, and DFT finished it. No distortion of lower symmetry was looked for, except any that an order of spins or orbitals brings, so the crystal may be unstable against one.", "The values with spin–orbit coupling rest on a further run, with no atom moved. All the others leave it out.", "The hull is built from a list of measured and predicted phases of these elements, in the same method. Most of those were relaxed by a learned potential and then loosely by DFT, which in a few left the potential's cell as it was.", "In our tests the cohesive energies of 22 transition metals missed by 0.4 eV per atom on average, and a compound carries its elements' errors in proportion.", "The states at the Fermi level are averaged over about 0.1 eV.", "Our list of phases has no other structure of this formula, so none was compared.", "r²SCAN puts the magnetic metals Cr, Fe and Co too low in energy beside many of their compounds, so one that has been made can seem unstable, most of all where that element is among its competing phases. In our tests, the formation energies of CoSb, Co₂P, Zr₂Co, HfCo₂, FeGe, FeSi and Cr₃Si lay about 0.1 to 0.2 eV per atom above measured ones, but those of Pt's alloys with Cr or Fe (CrPt₃, FePt, FePt₃ and Fe₃Pt) lay about as far below."], "structure": {"cell": {"a": 6.862, "b": 9.493, "c": 5.313}, "sites": [["Ca", "4e", 0, 0.25, 0.7252], ["Co", "8f", 0.2818, 0, 0], ["Pt", "4c", 0.25, 0.25, 0.25], ["Si", "8h", 0, 0.0632, 0.2013]], "relaxed_in": "r²SCAN", "before_relaxation": {"source": "a calculated one, made by putting other elements into a structure from the Materials Project or the Crystallography Open Database and relaxing it with the learned potential PET-OMat", "space_group": "Imma", "cell": {"a": 6.982, "b": 9.537, "c": 5.321}, "sites": [["Ca", "4e", 0, 0.25, 0.7273], ["Co", "8f", 0.2799, 0, 0], ["Pt", "4c", 0.25, 0.25, 0.25], ["Si", "8h", 0, 0.0638, 0.2045]]}}, "values": {"formation_energy_eV_per_atom": -0.679, "energy_above_hull_meV_per_atom": 23, "cohesive_energy_eV_per_atom": 5.1, "band_gap_eV": 0.0, "states_at_fermi_level_per_eV_per_atom": 0.17, "unenhanced_sommerfeld_coefficient_mJ_per_K2_per_mol_of_atoms": 0.4, "density_g_per_cm3": 7.85, "volume_Å3_per_atom": 14.42, "magnetic_order": "none", "formation_energy_with_spin_orbit_eV_per_atom": -0.671, "band_gap_with_spin_orbit_eV": 0.0, "states_at_fermi_level_with_spin_orbit_per_eV_per_atom": 0.17, "dimensions_of_bonding": 3, "is_polar": false, "nearest_neighbours_Å": {"Co–Si": 2.26, "Pt–Si": 2.48, "Ca–Si": 3.0}, "neighbours": {"Ca": "6 Si (2 at 3.00, 2 at 3.09 and 2 at 3.30 Å), 8 Co (4 at 3.05 and 4 at 3.39 Å), 4 Pt (2 at 3.05 and 2 at 3.27 Å) and 2 Ca at 3.44 Å", "Co": "4 Si (2 at 2.26 and 2 at 2.29 Å), 3 Co (2 at 2.69 and 1 at 2.99 Å), 2 Pt at 2.73 Å and 4 Ca (2 at 3.05 and 2 at 3.39 Å)", "Pt": "4 Si at 2.48 Å, 4 Co at 2.73 Å and 4 Ca (2 at 3.05 and 2 at 3.27 Å)", "Si": "4 Co (2 at 2.26 and 2 at 2.29 Å), 1 Si at 2.45 Å, 2 Pt at 2.48 Å and 3 Ca (1 at 3.00, 1 at 3.09 and 1 at 3.30 Å)"}, "shortest_distances_of_other_pairs_Å": {"Pt–Pt": 3.43}, "lowest_mixture_of_other_formulas": [{"formula": "Ca4Pt4Si3", "space_group": "C2/c", "share_of_atoms": 0.458, "formation_energy_eV_per_atom": -1.095, "structure_is_by_analogy": true}, {"formula": "CoSi", "space_group": "P2_13", "share_of_atoms": 0.292, "formation_energy_eV_per_atom": -0.479, "structure_is_from": "the Materials Project"}, {"formula": "Co3Si", "space_group": "Fm-3m", "share_of_atoms": 0.25, "formation_energy_eV_per_atom": -0.24, "structure_is_by_analogy": true}], "energy_above_that_mixture_meV_per_atom": 23}, "notes_on_the_results": {"notes": ["The formation energy is relative to fcc Ca, ferromagnetic fcc Co (lower in r²SCAN than its usual form), fcc Pt and diamond Si.", "No lower state came from starting with parallel or opposed spins.", "Its electrons could fill whole bands, but these overlap the next by at least 0.70 eV."]}, "run_times": {"relaxation_and_ground_state": ["The learned potential PET-OMat, first guess at the structure, which DFT may not use (12 atoms): 10 s on 4 vCPUs (Intel Xeon).", "r²SCAN single point, 6 runs (12 atoms): from 13 s (192 k-points, light settings) to 50 s (192 k-points, spin-polarised, light settings) on 4 vCPUs (AMD EPYC), summing to 2.9 min.", "r²SCAN single point, 4 runs: from 12 s (12 atoms, 192 k-points, spin-polarised, light settings) to 29 s (24 atoms, 96 k-points, spin-polarised, light settings) on 16 vCPUs (AMD EPYC), summing to 74 s.", "r²SCAN relaxation (12 atoms, 240 k-points, 6 steps): 9 s on 16 vCPUs (AMD EPYC).", "r²SCAN single point with band energies, 2 runs (12 atoms, 288 k-points): 12 s (bands at 210 k-points) and 31 s (bands at 699 k-points) on 16 vCPUs (AMD EPYC).", "r²SCAN single point with band energies, 2 runs (12 atoms, 288 k-points): 27 s (bands at 26 k-points) and 29 s (bands at 34 k-points) on 4 vCPUs (AMD EPYC).", "r²SCAN single point with density of states (12 atoms, 128 k-points, 1,024-point k-mesh for the density of states): 10 s on 16 vCPUs (AMD EPYC).", "r²SCAN+SOC single point with density of states (12 atoms, 128 k-points, 1,024-point k-mesh for the density of states): 33 s on 16 vCPUs (AMD EPYC).", "Together these used 61 vCPU-minutes."]}}